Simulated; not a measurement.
{"formula": "SrCa2Al6", "space_group": "P6/mmm", "property": "plasma frequency and Fermi velocity", "method": {"name": "r²SCAN", "program": "The DFT code and BoltzTraP2 26.3.1", "known_error": "In our tests on 28 metals, its plasma frequencies missed the measured ones by 13% in the median and were mostly too high, most of all in the magnets Fe and FeSn, at 1.7 and 2.6 times the measured."}, "notes": ["BoltzTraP2 interpolated the bands from 228 irreducible k-points. The sums over the Fermi surface are at 300 K, without spin–orbit coupling. The plasma frequency is Drude's, unscreened. All electrons are taken to have one mean free path λ, which isn't calculated. Correlations that make electrons heavier are left out."], "values": {"plasma_frequency_eV": 5.11, "rms_fermi_velocity_1e5_m_per_s": 7.3, "resistivity_times_mean_free_path_1e-16_ohm_m2": 14.4, "lowest_plasma_frequency_eV": 4.17, "highest_plasma_frequency_eV": 6.6, "resistivity_times_mean_free_path_along_best_axis_1e-16_ohm_m2": 9.19, "resistivity_times_mean_free_path_along_worst_axis_1e-16_ohm_m2": 20.2}, "structure": {"cell": {"a": 7.988, "c": 3.942}, "sites": [["Sr", "1a", 0, 0, 0], ["Ca", "2c", "1/3", "2/3", 0], ["Al", "6k", 0.3361, 0, 0.5]], "relaxed_in": "r²SCAN", "starting_structure": "a calculated one from the Alexandria database"}, "ground_state": {"method": "r²SCAN", "program": "dft", "energy_above_hull_meV_per_atom": 85, "magnetic_order": "none"}, "notes_on_the_results": {"notes": ["The plasma frequency is 4.17 eV in the ab plane and 6.60 along c, with a root mean square of 5.11. On their own k-mesh, these sums have 0.45 states per eV and atom at the Fermi level.", "The resistivity times λ is 20.2 × 10⁻¹⁶ Ω m² in the ab plane and 9.19 along c, with a harmonic mean of 14.4."]}, "run_times": {"this_property": ["r²SCAN single point with band energies (9 atoms, 250 k-points, bands at 49 k-points): 13 s on 4 vCPUs (Intel Xeon).", "r²SCAN single point with band energies, 4 runs (9 atoms, 250 k-points): from 5 s to 8 s (both of those: bands at 320 k-points) on 16 vCPUs, summing to 25 s.", "BoltzTraP2, band interpolation and Boltzmann transport, 3 runs (9 atoms, 6 bands): from 8 s (49 irreducible k-points) to 9 s (228 irreducible k-points) on 4 vCPUs (Intel Xeon), summing to 26 s.", "Together these used 9.3 vCPU-minutes."]}}